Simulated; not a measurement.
{"formula": "BiCu3S3", "space_group": "P2_12_12_1", "property": "relaxed structure and ground state", "method": {"name": "optB88-vdW", "program": "VASP 6.6.1", "in_general": "The crystal is relaxed with density functional theory in VASP, a plane-wave PAW code, using optB88-vdW, a nonlocal van der Waals functional, with spin. DFT starts from a learned potential's guess (PET-MAD or PET-OMat) where that lies near the starting structure, and from the starting structure too where the guess goes far. A few collinear magnetic orders are tried wherever a moment survives, and the relaxation keeps the starting symmetry unless such an order lowers it. All this is at 0 K, for perfectly ordered crystals, without zero-point energy, spin–orbit coupling or a Hubbard U. VASP gives the energies, forces and stresses, and our own optimiser moves the atoms and the cell, with the stress corrected for the finite cutoff.", "caveats": ["Spin–orbit coupling, which is left out, may narrow or close this gap. In our tests on 266 insulators with bismuth, pooled over methods from PBE and r²SCAN to hybrids and G₀W₀, it took 0.45 eV off the gap in the median, and up to 1.7."]}, "structure": {"cell": {"a": 6.739, "b": 7.553, "c": 10.65}, "sites": [["Bi", "4a", 0.1254, 0.1755, 0.2609], ["Cu", "4a", 0.0284, 0.5489, 0.5458], ["Cu", "4a", 0.0605, 0.1886, 0.5993], ["Cu", "4a", 0.1261, 0.3664, 0.9179], ["S", "4a", 0.0911, 0.8065, 0.4247], ["S", "4a", 0.1045, 0.8217, 0.0668], ["S", "4a", 0.1218, 0.5551, 0.7499]], "relaxed_in": "optB88-vdW", "starting_structure": "a measured one from the Crystallography Open Database", "before_relaxation": {"space_group": "P2_12_12_1", "cell": {"a": 6.716, "b": 7.723, "c": 10.395}, "sites": [["Bi", "4a", 0.1286, 0.1972, 0.256], ["Cu", "4a", 0.0263, 0.5573, 0.5356], ["Cu", "4a", 0.0784, 0.1904, 0.6047], ["Cu", "4a", 0.1376, 0.3518, 0.9017], ["S", "4a", 0.0862, 0.8214, 0.4305], ["S", "4a", 0.0922, 0.8177, 0.0633], ["S", "4a", 0.1092, 0.5542, 0.7462]]}}, "values": {"volume_Å3_per_atom": 19.36, "density_g_per_cm3": 6.07, "formation_energy_eV_per_atom": -0.268, "band_gap_eV": 0.74, "least_direct_gap_eV": 0.9, "magnetic_order": "none"}, "measured": ["Measured at an unlisted temperature: a = 6.716 Å, b = 7.723 Å and c = 10.395 Å (Kocman and Nuffield, Acta Crystallographica B, 1973; COD 9007578). The relaxed volume is 0.5% larger. In the measured cell, the relaxed fractional coordinates put every atom within 0.22 Å of its measured place."], "notes_on_the_results": {"notes": ["Relaxed BiCu₃S₃: space group P2_12_12_1, 28 atoms in the primitive cell, 19.36 Å³ per atom, 6.07 g/cm³", "Neighbours: Bi has 5 S (3 at 2.64 to 2.66 and 2 at 3.30 to 3.38 Å) [BiS₃ trigonal pyramid; 3 more S at 3.73 to 3.82 Å]. Cu1 has 4 S (3 at 2.26 to 2.37 and 1 at 3.16 Å) and 3 Cu (1 at 2.64, 1 at 2.77 and 1 at 2.79 Å) [CuS₄, with angles of 86 to 129°; 1 more S at 3.74 Å]. Cu2 has 4 S (3 at 2.26 to 2.32 and 1 at 3.23 Å) and 2 Cu at 2.75 and 2.79 Å [CuS₃ trigonal plane; 1 more S at 3.44 Å]. Cu3 has 3 S (1 at 2.27, 1 at 2.29 and 1 at 2.31 Å) and 3 Cu (1 at 2.64, 1 at 2.75 and 1 at 2.77 Å). S1 has 4 Cu (3 at 2.27 to 2.37 and 1 at 3.16 Å) and 2 Bi at 2.65 and 3.30 Å. S2 has 3 Cu (1 at 2.28, 1 at 2.29 and 1 at 2.32 Å) and 2 Bi at 2.64 and 3.38 Å. S3 has 4 Cu (2 at 2.26, 1 at 2.29 and 1 at 3.23 Å) and 1 Bi at 2.66 Å. The shortest Bi–Cu distance is 3.45 Å.", "DFT ends in this structure from the starting structure. From a learned potential's guess it ends with 16 of the 28 atoms over 0.15 Å from their places here, by up to 0.31 Å for Cu, in a cell that is strained by up to 2%. That is 9 meV higher for all 28 atoms together.", "Formation energy: −0.268 eV per atom, from rhombohedral Bi (space group R-3m), fcc Cu (space group Fm-3m) and orthorhombic S₈ (space group Fddd).", "Magnetism: no moments survive from a start with parallel spins.", "Band gap (optB88-vdW): 0.74 eV, indirect, from a point near k = (0, 0.25, 0) to a point near k = (0.49, 0.15, 0.49). The least direct gap is 0.90 eV, at a point near k = (0, 0.25, 0). Spin–orbit coupling, which is left out, may narrow or close this gap. In our tests on 266 insulators with bismuth, pooled over methods from PBE and r²SCAN to hybrids and G₀W₀, it took 0.45 eV off the gap in the median, and up to 1.7. Here k is in the reciprocal axes of the conventional cell."]}, "run_times": {"this_calculation": ["The learned potential PET-MAD, first guess at the structure, which DFT may not use (28 atoms): 15 s on 4 vCPUs (Intel Xeon).", "VASP, optB88-vdW single point, 7 runs (28 atoms): from 1.9 min (12 k-points, spin-polarised, light settings) to 7.5 min (64 k-points) on 32 vCPUs (AMD EPYC), summing to 33 min.", "The learned potential PET-OMat, finite-difference Hessian to precondition DFT's relaxation, 3 runs (28 atoms): 11 to 18 s each on 4 vCPUs (AMD EPYC), summing to 46 s.", "VASP, optB88-vdW relaxation, 3 runs (28 atoms): from 11 min (24 k-points, 4 steps) to 21 min (24 k-points, 5 steps) on 32 vCPUs, summing to 48 min.", "VASP, optB88-vdW single point with band energies (28 atoms, 36 k-points, bands at 113 k-points): 14 min on 32 vCPUs (AMD EPYC).", "Together these used 51 vCPU-hours."]}}